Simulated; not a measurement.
{"formula": "CrPdPt6", "space_group": "P4/mmm", "property": "altermagnetism and spin splitting", "method": {"name": "r²SCAN", "program": "dft", "known_error": "Its classing of a given order agreed with a second analysis for all 137 antiferromagnets in our tests, so it is as sure as the calculated order and structure."}, "notes": ["In the calculated order, spins are opposed in all of the Cr–Cr pairs at 3.91 Å and in none at 5.53 Å. The real crystal's pattern can be another.", "The values leave out spin–orbit coupling.", "The remaining notes are on the crystal's structure and ground state.", "r²SCAN can give a metal moments that are too large, or that the real one lacks, and can choose the wrong order."], "values": {"is_altermagnet": false, "largest_spin_moment_within_a_sphere_μB": 3.0}, "structure": {"cell": {"a": 3.91, "c": 7.836}, "sites": [["Cr", "1a", 0, 0, 0], ["Pd", "1b", 0, 0, 0.5], ["Pt", "1c", 0.5, 0.5, 0], ["Pt", "1d", 0.5, 0.5, 0.5], ["Pt", "4i", 0, 0.5, 0.243]], "relaxed_in": "r²SCAN", "starting_structure": "a calculated one from the Open Quantum Materials Database"}, "ground_state": {"method": "r²SCAN", "program": "dft", "energy_above_hull_meV_per_atom": 0, "magnetic_order": "antiferromagnetic"}, "notes_on_the_results": {"notes": ["It isn't an altermagnet, since a translation takes one spin's atoms to the other's, which makes the two spins' bands the same at every k-point. None of the orders that were searched is one."]}}